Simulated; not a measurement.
{"formula": "Rb3BiF7", "space_group": "Cm", "property": "effective masses", "method": {"name": "r²SCAN without spin–orbit coupling or phonons, as the bare bands' conductivity masses, averaged over each edge's carriers at 300 K", "program": "The DFT code and BoltzTraP2 26.3.1"}, "notes": ["A carrier's mass is the harmonic mean over directions.", "The distance to the next band is the least at one k-point, among the states within 0.1 eV of the edge.", "The moments are held in their order, which a real crystal may have lost at 300 K. Another order, even of nearly the same energy, can halve or double a heavy mass.", "Values are capped at 50 mₑ. A heavier mass is only rough, and the interpolation's noise can make it far too light.", "The remaining notes are on the crystal's structure and ground state.", "r²SCAN can choose the wrong magnetic order, or give one to a crystal that really has none."], "caution": "Some of these results are doubtful; see the notes after them.", "structure": {"cell": {"a": 9.292, "b": 8.77, "c": 7.034, "beta": 128.25}, "sites": [["Rb", "2a", 0, 0, 0], ["Rb", "4b", 0.0072, 0.2675, 0.5673], ["Bi", "2a", 0.5493, 0, 0.116], ["F", "2a", 0.3722, 0, 0.219], ["F", "2a", 0.6937, 0, 0.964], ["F", "2a", 0.8274, 0, 0.4901], ["F", "4b", 0.1156, 0.2658, 0.2656], ["F", "4b", 0.3629, 0.154, 0.8165]], "relaxed_in": "r²SCAN", "starting_structure": "a calculated one from the Alexandria database"}, "values": {"electron_mass_mₑ": 17, "electron_masses_by_direction_mₑ": {"at 6° from a": 8.2, "at 6° from the normal to the ab plane": 24, "along b": "over 50"}, "electron_density_of_states_mass_mₑ": 10, "effective_density_of_conduction_states_at_300_K_per_cm3": 7.9e+20, "distance_to_the_next_conduction_band_of_its_spin_eV": "over 5", "hole_mass_mₑ": 18, "hole_masses_by_direction_mₑ": {"at 11° from a": 10, "at 11° from the normal to the ab plane": 26, "along b": 31}, "hole_density_of_states_mass_mₑ": 14, "effective_density_of_valence_states_at_300_K_per_cm3": 1.4e+21, "distance_to_the_next_valence_band_of_its_spin_eV": 1.48}, "ground_state": {"method": "r²SCAN", "program": "dft", "energy_above_hull_meV_per_atom": 43, "magnetic_order": "antiferromagnetic"}, "notes_on_the_results": {"notes": ["Electrons: 8.18 mₑ at 6° from a, 24.1 at 6° from the normal to the ab plane and 110 along b, with a harmonic mean of 17.4. Their density-of-states mass, with all bands and valleys, is 9.97 mₑ. At the edge's own wavevector, the next band of its spin lies 5.51 eV higher. Among the states within 0.1 eV of the edge, that vertical distance falls to about 5.14 eV.", "The gap of these bands, 0.55 eV, is well under HSE06's, 1.41, so their edges may be other states than the real ones, or have other shapes.", "The magnetic cell is twice as large as the crystal's primitive cell. That folds the bands, so the next band can be the same one, brought from another wavevector.", "The remaining notes are on the crystal's structure and ground state.", "Each spin is spread over several atoms or lies between them. The spin density's absolute value adds up to 1.09 μB per formula unit, and the moments within atomic spheres, without their signs, to 0.87. The state that counts as parallel spins has a net moment of 1.00 μB per formula unit.", "Where a spin is spread over several atoms, as here, the gap in r²SCAN was typically about half of HSE06's in our tests.", "By the formula's charges, its Bi has a partly filled s shell, so in the real crystal those ions may split into two valences, and have no moments. In our tests the lowest forms of BaBiO₃, SrBiO₃ and BiO₂ had two Bi sites and no moments."], "on_the_method": {"known_error": "We have no test on magnets or on bands as narrow as its electrons' and holes', whose masses depend strongly on the functional, and whose real carriers often hop as small polarons."}}, "run_times": {"this_property": ["r²SCAN single point with band energies (22 atoms, 90 k-points, bands at 44 k-points, spin-polarised): 8.3 min on 4 vCPUs (Intel Xeon).", "r²SCAN single point with band energies, 3 runs (22 atoms, 90 k-points, spin-polarised): from 3.7 min (bands at 320 k-points) to 4.7 min (bands at 202 k-points) on 16 vCPUs (Intel Xeon), summing to 13 min.", "BoltzTraP2, band interpolation and Boltzmann transport (22 atoms, 4 bands, 206 irreducible k-points): 2 s on 4 vCPUs (AMD EPYC).", "Together these used 4.0 vCPU-hours."]}}